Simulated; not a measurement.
{"formula": "Bi2Cu2PuO4S2", "space_group": "I4/mmm", "property": "band gap", "method": {"name": "HSE06, without phonons or spin–orbit coupling", "program": "dft", "known_error": "We have no test on such magnets, and in our tests on four magnetic dioxides of actinides HSE06 missed the measured gap by 0.3 eV on average."}, "notes": ["The least direct gap is taken within one spin.", "Spin–orbit coupling, which is left out, may narrow or close this gap.", "In our tests on 266 insulators with bismuth, it took 0.45 eV off the gap in the median, and up to 1.7.", "HSE06's band edges were sought on its k-mesh, at points where the ground state's bands lie at or near their edges, and where its own levels pointed to a narrower gap. So a place that symmetry doesn't fix is usually taken from those bands, and is only rough.", "HSE06 with spin–orbit coupling isn't set up here for magnets.", "Coordinates of k are in the reciprocal axes of the conventional cell.", "The remaining notes are on the crystal's structure and ground state.", "r²SCAN binds monovalent Cu in oxides too weakly against divalent Cu and the metal, by about 0.1 eV for each Cu atom in our test against measurement. So it makes Cu₂O unstable against CuO and Cu, though the real one is stable.", "A partly filled 5f shell has several states in r²SCAN, and a calculation can end in one that is up to 0.1 eV per atom above the lowest, with another gap and another ranking of the magnetic orders.", "r²SCAN puts the filled 5f levels of plutonium too high and the empty ones too low, which can close a gap, and then makes its magnetic order unreliable.", "Without a U, r²SCAN can turn an insulating oxide or halide with moments into a metal.", "r²SCAN can give a metal moments that are too large, or that the real one lacks, and can choose the wrong order."], "caution": "The crystal's structure or ground state is in some doubt; see the notes after the results.", "structure": {"cell": {"a": 3.845, "c": 22.988}, "sites": [["Bi", "4e", 0, 0, 0.3857], ["Cu", "4d", 0, 0.5, 0.25], ["Pu", "2a", 0, 0, 0], ["O", "8g", 0, 0.5, 0.06], ["S", "4e", 0, 0, 0.1888]], "relaxed_in": "r²SCAN", "starting_structure": "a calculated one from the Alexandria database"}, "values": {"band_gap_eV": 0.28, "gap_type": "indirect", "valence_top_at": "near k = (0.17, 0.14, 1)", "conduction_bottom_at": "zone-boundary point k = (0.5, 0, 0.5)", "least_direct_gap_eV": 0.5, "least_direct_gap_at": "near k = (0.38, 0, 0.96)", "band_gap_with_spin_orbit_eV": null}, "ground_state": {"method": "r²SCAN", "program": "dft", "energy_above_hull_meV_per_atom": 12, "band_gap_eV": 0.0, "band_gap_with_spin_orbit_eV": 0.0, "magnetic_order": "ferromagnetic", "kind_of_order_is_decided_in_this_method": false}, "notes_on_the_results": {"notes": ["Both edges belong to the majority spin.", "The remaining notes are on the crystal's structure and ground state.", "The ground state's moments on plutonium are the spins alone, without the orbital moments that spin–orbit coupling brings. The real moments on plutonium, and their order, may be quite different, or they may vanish.", "A distortion to a lower symmetry shifts atoms by up to 0.02 Å, which is averaged out in the structure that is given."]}, "run_times": {"this_property": ["HSE06 single point with band energies, 5 runs (11 atoms, 147 k-points, spin-polarised): from 16 min (bands at 6 k-points) to 52 min (bands at 11 k-points) on 16 vCPUs (Intel Xeon), summing to 2.5 h.", "PBEsol+U single point, 2 runs (11 atoms, 25 k-points, spin-polarised): 16 to 19 s each on 4 vCPUs (Intel Xeon).", "PBEsol+U search for the lowest filling of the orbitals (11 atoms, 25 k-points, spin-polarised, light settings): 3.0 min on 4 vCPUs (Intel Xeon).", "Together these used 41 vCPU-hours."]}}